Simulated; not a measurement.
{"formula": "BaAg2Ta2O7", "space_group": "I4/mmm", "property": "orbital make-up of the electronic states", "method": {"name": "r²SCAN, with Löwdin's projections of the states", "program": "our DFT code", "known_error": "In our tests on 61 crystals, our DFT code and VASP agreed within 0.05 eV on a centre and 1 point on a share nine times in ten, but another choice of orbitals often changes a share by 10 to 60% of itself, and typically moves a centre by 0.1 eV, or by 0.3 for an early metal's d and 0.7 for a metal's p."}, "notes": ["Our DFT code projects the states on free atoms' orbitals, made orthogonal by Löwdin's method, and our own script averages over energy, so counts and shares are approximate.", "A shell's centre is the mean energy of the middle 80% of its filled states, over all its element's atoms, and its marks are the means around their 10% and 90% points. Its count includes its share of the bonds, so a formally empty shell has one too.", "What a shell has below the lowest energy that is counted, as in the 2s bands of N, O and F, is left out, so its count can be short.", "Energies are from the valence-band top, and states are counted down to −12 eV, or −17 for Ba 5p. A shell may have gaps between its marks, so its centre is a mean and needn't be a level. Weight in a distant band can pull a mark far out, and the centre too.", "The shares of the highest filled and the lowest empty state are means over any states that are degenerate with them. Those within 0.3 eV can differ, since a flatter band nearby can outweigh that state.", "The empty d shell of Ba is projected on for the shares, and not for the counts.", "The d shell of Ba is wide enough to take in part of the neighbours' states, so its weight in the filled states can be too high.", "These states are calculated without spin–orbit coupling, which would split Ba 5p and Ta 5d.", "The remaining notes are on the crystal's structure and ground state.", "r²SCAN puts Cu's and Ag's filled d levels too high, so such a compound's gap is typically 0.8 to 1.5 eV too narrow, and can close."], "caution": "Some of these results are doubtful; see the notes after them.", "values": {"filled_shells": {"Ag 4d": {"electrons_per_atom": 9.9, "centre_eV": -1.89, "lower_mark_eV": -3.9, "upper_mark_eV": -0.4}, "Ba 5p": {"electrons_per_atom": 5.9, "centre_eV": -10.23, "lower_mark_eV": -10.5, "upper_mark_eV": -7.9}, "Ta 5d": {"electrons_per_atom": 2.4, "centre_eV": -3.92, "lower_mark_eV": -5.5, "upper_mark_eV": -1.6}, "O 2p": {"electrons_per_atom": 5.0, "centre_eV": -2.64, "lower_mark_eV": -5.0, "upper_mark_eV": -0.6}}, "shares_within_0.3_eV_of_the_valence_band_top_percent": {"O 2p": 53, "Ag 4d": 42, "Ta 5d": 3, "the rest": 2}, "shares_within_0.3_eV_of_the_conduction_band_bottom_percent": {"O 2p": 17, "Ta 5d": 5, "Ag 4d": 1, "Ba 5d": 1, "the rest": 77}, "shares_of_the_highest_filled_state_percent": {"O 2p": 53, "Ag 4d": 44, "Ta 5d": 1, "the rest": 2}, "shares_of_the_lowest_empty_state_percent": {"O 2p": 13, "Ta 5d": 5, "Ag 4d": 1, "Ba 5d": 1, "the rest": 80}}, "structure": {"cell": {"a": 3.998, "c": 21.282}, "sites": [["Ag", "4d", 0, 0.5, 0.25], ["Ba", "2a", 0, 0, 0], ["Ta", "4e", 0, 0, 0.3997], ["O", "2b", 0, 0, 0.5], ["O", "4e", 0, 0, 0.3109], ["O", "8g", 0, 0.5, 0.0928]], "relaxed_in": "r²SCAN", "starting_structure": "a calculated one from the Alexandria database"}, "ground_state": {"method": "r²SCAN", "program": "our DFT code", "energy_above_hull_meV_per_atom": 71, "magnetic_order": "none"}, "notes_on_the_results": {"notes": ["The highest energy at which Ba 5p holds most of the states is −9.99 eV, and the next band begins 4.15 eV above that.", "The rest of the states lies in shells that aren't named, such as most elements' outer s, or in no orbital, as between the atoms. At the conduction-band bottom it is so large that the named shells are a poor description. Most metals' empty p shells aren't projected on, so their neighbours' counts and shares take in part of that weight."]}, "run_times": {"this_property": ["Our DFT code, r²SCAN single point with density of states, 2 runs (12 atoms, 7×7×7 k-mesh, 14×14×14 k-mesh for the density of states): 19 to 20 s each on 16 vCPUs (AMD EPYC).", "Of these, the runs added for the analysis of the shells (methods run: r²SCAN) used 5.1 vCPU-minutes.", "Of these, the runs added for the analysis of the band edges (methods run: r²SCAN) used 5.3 vCPU-minutes.", "A calculation may also rest on runs that weren't added for it."]}}